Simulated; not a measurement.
{"formula": "Ba3Zn3In8", "space_group": "Immm", "property": "optical response and colour of a metal", "method": {"name": "r²SCAN", "program": "dft", "known_error": "In our tests on 21 metals, its reflectance near 633 nm missed the measured one by 4 percentage points in the median, but by 19 to 28 in copper, TiN and AuAl₂, and in an earlier test by 38 in VN."}, "notes": ["The spectrum is that of independent particles, without local fields or spin–orbit coupling. The free electrons' damping isn't calculated, but taken as 0.1 eV. The transitions between bands are smeared by 0.1 eV, and their lifetimes, which would smooth peaks and dips, are left out.", "A reflectance is a flat surface's at normal incidence, and the colour is that of its mirror reflection in daylight. They and ε are means over polarisations. The film is free-standing and has that mean ε, and the sunlight is AM1.5G. The sphere is far smaller than the wavelength, and a value for a range is a mean over photon energy.", "The lowest plasmon is taken as the first energy at which ε₁ rises through zero with an ε₂ under 2, or under 5 if that zero is sharp. The strongest peak of energy loss can lie far higher. Over 8 eV ε₁ often grazes zero, so the plasmon can be many eV wide, and another zero could have counted. Its energy hasn't been tested against measurement."], "values": {"unscreened_plasma_energy_of_free_electrons_eV": 3.27, "least_unscreened_plasma_energy_over_polarisations_eV": 3.11, "polarisation_of_plasmon_and_onset": "along a", "lowest_plasmon_eV": 10.78, "interband_onset_eV": null, "reflectance_percent": {"450 nm": 65, "550 nm": 65, "633 nm": 66, "650 nm": 66}, "permittivity_at_633_nm": {"ε1": -10, "ε2": 27}, "interband_ε2": {"0.5 eV": 87, "0.75 eV": 64, "1 eV": 44, "1.25 eV": 36, "1.5 eV": 31, "2 eV": 25, "3 eV": 12, "5 eV": 3.7}, "plasmonic_quality_−ε1/ε2_at_633_nm": 0.39, "colour_CIELAB": {"L*": 84, "a*": 1, "b*": 1, "C*": 1}, "sunlight_absorbed_by_an_opaque_piece_percent": 34, "daylight_through_a_10_nm_film_percent": 19, "width_of_hyperbolic_range_eV": 0.0, "absorption_of_a_small_sphere_in_water_um2_per_um3": {"400 to 700 nm": 14, "700 to 1350 nm": 4.2}, "mean_interband_ε2_from_800_to_2500_nm": 50}, "structure": {"cell": {"a": 4.998, "b": 10.927, "c": 14.148}, "sites": [["Ba", "2a", 0, 0, 0], ["Ba", "4i", 0, 0, 0.3077], ["Zn", "2d", 0.5, 0, 0.5], ["Zn", "4h", 0, 0.1951, 0.5], ["In", "8l", 0, 0.2883, 0.1331], ["In", "8l", 0, 0.3607, 0.3444]], "relaxed_in": "r²SCAN", "starting_structure": "a guess, made by putting other elements into a known structure and scaling its cell"}, "ground_state": {"method": "r²SCAN", "program": "dft", "energy_above_hull_meV_per_atom": 112, "magnetic_order": "none"}, "notes_on_the_results": {"notes": ["The free electrons' plasma energy is 3.27 eV (3.5 along a, 3.1 along b and 3.2 along c). The plasmon is given for light polarised along a, where the crystal conducts best. That polarisation's ε₁ first rises through zero at 1.53 eV, but with an ε₂ of 30 that is too damped to count as a plasmon. The lowest zero that is sharp, or has little loss, is the plasmon at 10.78 eV.", "For light polarised along a, the ε₂ of the transitions between bands is already over 1 at 0.3 eV, the lowest energy that is looked at, so no onset is given. A clear window, in which it stays under 1 just above the plasmon, is looked for only where the plasmon lies under 5 eV.", "At 633 nm, depending on the polarisation, it reflects 65% along a, 64% along b and 69% along c, a contrast of 6 points by the unrounded values.", "The absorption of a small sphere of it in water has no strong, clear peak between 0.5 and 5 eV, but rises to 137 μm² per μm³ by 5 eV. The sphere's plasmon needs ε₁ near −3.5 and a small ε₂.", "From 0.81 eV to 1.13 eV, ε₁ is negative for one polarisation and positive for another, and that is the widest of several such stretches. But to count as hyperbolic it has to be larger in size than ε₂ in both, and no such range is 0.05 eV wide. Within that stretch it comes nearest at 1.00 eV, where ε is −13 + 35i along a, −29 + 50i along b and 6.4 + 51i along c."]}, "run_times": {"this_property": ["r²SCAN single point with independent-particle optics (14 atoms, 160 k-points, 80-point k-mesh for the optics, 207 bands, k·p interpolation between the k-points): 2.5 min on 4 vCPUs (AMD EPYC)."]}}